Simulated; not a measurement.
{"formula": "Cu2MgTiSe4", "space_group": "I-42m", "property": "orbital make-up of the electronic states", "method": {"name": "r²SCAN, with Löwdin's projections of the states", "program": "our DFT code", "known_error": "In our tests on 61 crystals, our DFT code and VASP agreed within 0.05 eV on a centre and 1 point on a share nine times in ten, but another choice of orbitals often changes a share by 10 to 60% of itself, and typically moves a centre by 0.1 eV, or by 0.3 for an early metal's d and 0.7 for a metal's p."}, "notes": ["Our DFT code projects the states on free atoms' orbitals, made orthogonal by Löwdin's method, and our own script averages over energy, so counts and shares are approximate.", "A shell's centre is the mean energy of the middle 80% of its filled states, over all its element's atoms, and its marks are the means around their 10% and 90% points. Its count includes its share of the bonds, so a formally empty shell has one too.", "Energies are from the valence-band top, and states are counted down to −12 eV, or −17 for Ti 3d and Se 4p. A shell may have gaps between its marks, so its centre is a mean and needn't be a level. Weight in a distant band can pull a mark far out, and the centre too.", "The shares of the highest filled and the lowest empty state are means over any states that are degenerate with them. Those within 0.3 eV can differ, since a flatter band nearby can outweigh that state.", "The rest of the states lies in shells that aren't named, such as most elements' outer s, or in no orbital, as between the atoms. Most metals' empty p shells aren't projected on, so their neighbours' counts and shares take in part of that weight.", "These states are calculated without spin–orbit coupling, which would split Se 4p.", "The remaining notes are on the crystal's structure and ground state.", "r²SCAN puts Cu's and Ag's filled d levels too high, so such a compound's gap is typically 0.6 to 1.1 eV too narrow, and can close."], "values": {"filled_shells": {"Cu 3d": {"electrons_per_atom": 9.8, "centre_eV": -1.63, "lower_mark_eV": -3.3, "upper_mark_eV": -0.6}, "Ti 3d": {"electrons_per_atom": 2.6, "centre_eV": -2.35, "lower_mark_eV": -6.1, "upper_mark_eV": -0.5}, "Se 4p": {"electrons_per_atom": 4.9, "centre_eV": -3.18, "lower_mark_eV": -4.6, "upper_mark_eV": -0.8}}, "shares_within_0.3_eV_of_the_valence_band_top_percent": {"Cu 3d": 49, "Se 4p": 42, "Ti 3d": 5, "the rest": 3}, "shares_within_0.3_eV_of_the_conduction_band_bottom_percent": {"Ti 3d": 81, "Se 4p": 6, "Cu 3d": 2, "the rest": 12}, "shares_of_the_highest_filled_state_percent": {"Cu 3d": 50, "Se 4p": 48, "the rest": 3}, "shares_of_the_lowest_empty_state_percent": {"Ti 3d": 87, "the rest": 12}}, "structure": {"cell": {"a": 5.737, "c": 11.089}, "sites": [["Cu", "4d", 0, 0.5, 0.25], ["Mg", "2a", 0, 0, 0], ["Ti", "2b", 0, 0, 0.5], ["Se", "8i", 0.2377, 0.2377, 0.3691]], "relaxed_in": "r²SCAN", "starting_structure": "a calculated one from the Alexandria database"}, "ground_state": {"method": "r²SCAN", "program": "our DFT code", "energy_above_hull_meV_per_atom": 73, "magnetic_order": "none"}, "run_times": {"this_property": ["Our DFT code, r²SCAN single point with density of states (8 atoms, 6×6×6 k-mesh, 11×11×11 k-mesh for the density of states): 15 s on 16 vCPUs (AMD EPYC)."]}}